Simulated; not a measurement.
{"formula": "AlVO4", "space_group": "I-4", "property": "point defect", "of": {"defect": "N on O's site"}, "method": {"name": "HSE06 supercell at one k-point, with the atoms held where r²SCAN left them after a search in PBEsol, and corrected for its size", "program": "VASP 6.6.1, with our DFT code for the band gap and the permittivities, and pydefect 0.10.1 for the correction"}, "notes": ["Charges from +1 to −1 were calculated, in a supercell of 48 atoms whose images lie 11.1 Å apart. There, at one mean-value k-point, away from Γ, VASP relaxed ten defect structures with PBEsol, and then, with r²SCAN, the best at each charge that the defect held. A relaxation stops, often at its first step in the second functional, once it is predicted to gain under 4 meV more in the first or 8 meV in the second, and that gain is counted. One that runs out of steps may have up to 50 meV left. The size correction (after Kumagai and Oba) uses a static permittivity of 4.4 to 4.5 by axis.", "Each charge's spin was chosen at a k-point that splits degenerate levels, and in PBEsol unless another came close there, so a higher one may be the true one. Only the nearest neighbours are listed, so longer bonds may be left out.", "In such a compound of V, HSE06's gap may be too wide as well as too narrow, and the levels' depths err with it.", "The remaining notes are on the crystal's structure and ground state.", "In our tests on thirteen oxides of pentavalent V, the gap in r²SCAN was from 13% narrower than the measured one to 30% wider, and more often wider."], "caution": "Some of these results are doubtful; see the notes after them.", "structure": {"cell": {"a": 5.547, "c": 7.937}, "sites": [["Al", "2a", 0, 0, 0], ["V", "2c", 0, 0.5, 0.25], ["O", "8g", 0.0438, 0.2536, 0.1267]], "relaxed_in": "r²SCAN", "starting_structure": "a calculated one from the Open Quantum Materials Database"}, "values": {"host_band_gap_eV": 5.02, "stable_charges": [1, 0, -1], "transition_levels": [{"charges": "+1/0", "above_valence_band_eV": 1.3, "below_conduction_band_eV": 3.71}, {"charges": "0/-1", "above_valence_band_eV": 2.92, "below_conduction_band_eV": 2.1}]}, "ground_state": {"method": "r²SCAN", "program": "our DFT code", "energy_above_hull_meV_per_atom": 40, "magnetic_order": "none"}, "notes_on_the_results": {"notes": ["VASP then ran HSE06 on three of the defect's structures and on the perfect cell, with the atoms held. Those are the states that were stable in r²SCAN or might become so, and the hybrid hasn't tested any other charge. The valence-band top is the perfect cell's highest level, moved by r²SCAN's step from its k-point to the true top, and the gap of 5.0 eV is HSE06's by our DFT code.", "As the Fermi level rises through the gap, the defect's charge goes from +1 to 0, then −1. (+1/0) lies 1.30 eV above the valence-band top and 3.71 eV below the conduction-band bottom. (0/−1) lies 2.92 eV above the valence-band top and 2.10 eV below the conduction-band bottom.", "Counting from the valence-band top, the study from r²SCAN's energies, in the same gap, has (+1/0) at 1.26 eV; (0/−1) at 2.95 eV.", "At a charge of −1, it has 1 V at 1.66 Å and 1 Al at 1.78 Å, where O had 1 V at 1.70 Å and 1 Al at 1.75 Å. At a charge of 0, with one unpaired electron and 67% of the atoms' spin on one N, it has 1 V at 1.77 Å and 1 Al at 1.85 Å, where O had 1 V at 1.70 Å and 1 Al at 1.75 Å. At a charge of +1, with two unpaired electrons and 66% of the atoms' spin on one N, it has 1 V at 1.90 Å and 1 Al at 1.91 Å, where O had 1 V at 1.70 Å and 1 Al at 1.75 Å.", "At a charge of −1, HSE06 leaves a force of 1.0 eV/Å, net of any in the perfect cell, on an atom, so that state might gain up to some tenths of an eV by relaxing.", "At a charge of +1 at least one starting structure didn't settle, or rearranged the whole cell, and is left out.", "The remaining notes are on the crystal's structure and ground state.", "The crystal's relaxation moved far from the starting structure.", "The crystal lies 40 meV per atom above another structure of this formula, one from the Materials Project in space group P-1."], "on_the_method": {"known_error": "Only two deep acceptors' levels were checked, which were 0.06 and 0.13 eV deeper than measured."}}, "run_times": {"this_property": ["Our DFT code, r²SCAN single point (6 atoms, 4×4×4 k-mesh): 5 s on 4 vCPUs (AMD EPYC).", "Our DFT code, HSE06 single point with band energies (6 atoms, 4×4×4 k-mesh, bands at 1 k-point): 13 s on 16 vCPUs (AMD EPYC).", "Our DFT code, r²SCAN single point with band energies (6 atoms, 6×6×6 k-mesh, bands at 4 k-points): 6 s on 4 vCPUs (AMD EPYC).", "Our DFT code, r²SCAN DFPT Γ-point phonons, permittivity and Born charges with their ground state (6 atoms, 4×4×4 k-mesh, further k-points of its own for the field's response): 20 s on 4 vCPUs (AMD EPYC).", "pydefect, finite-size charge corrections, 11 runs: 2 to 3 s each on 4 vCPUs (AMD EPYC), summing to 24 s.", "Its runs, timed or not, include those on the perfect crystal, and the semilocal search for the defect's structures."]}}